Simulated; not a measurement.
{"formula": "UFeSi", "space_group": "Pnma", "property": "surface energy and work function", "of": {"face": "(0 0 1)", "termination": "U, with Si at 0.42 Å beneath it as cut"}, "method": {"name": "r²SCAN on a slab", "program": "dft", "known_error": "In our r²SCAN tests on four faces of Fe and Ni, work functions were 0.25 to 1.0 eV too low, and Fe's mean surface energy matched measurement; other magnets' are untested."}, "notes": ["The slab was started in the crystal's magnetic order, and no other was tried at the face.", "Its f electrons can settle in other orbitals than the crystal's, which isn't checked directly. In our tests that moved a metal's surface energy by about 0.1 J/m², and made an oxide's far too high.", "The surface stress is rough: in our test on one face of a metal, it went from 0.8 to 1.9 N/m with the mesh and the thickness.", "The moments are sizes, for each element's outermost atoms, however deep those lie. Each is within a sphere whose radius is about 0.4 of its atom's shortest bond, so a change in that bond at the face changes the value by that alone.", "The cut breaks 19.9 U–Fe (2.75 to 2.88 Å), 19.9 U–Si (2.96 to 3.12 Å), 6.6 Fe–Si (2.46 Å) and 6.6 U–U (3.69 Å) bonds per nm², for the two new faces together.", "The slab is bare and stoichiometric. A learned potential (PET-OMat) chose its cut and starting positions, from which r²SCAN relaxed it. A reconstruction may have been missed, and no other thickness was tried.", "The values leave out spin–orbit coupling.", "The remaining notes are on the crystal's structure and ground state.", "A partly filled 5f shell has several states in r²SCAN, and a calculation can end in one that is up to 0.1 eV per atom above the lowest, with another gap and another ranking of the magnetic orders. In our tests, r²SCAN's volumes for metals with moments on uranium ran from 4% too small to 7% too large.", "DFT can miss strong correlation in the 5f bands of uranium, so the real states at the Fermi level may be quite different.", "r²SCAN can give a metal moments that are too large, or that the real one lacks, and can choose the wrong order."], "caution": "Some of these results are doubtful; see the notes after them.", "structure": {"cell": {"a": 7.13, "b": 4.233, "c": 6.578}, "sites": [["U", "4c", 0.0214, 0.25, 0.1781], ["Fe", "4c", 0.356, 0.25, 0.944], ["Si", "4c", 0.195, 0.25, 0.6139]], "relaxed_in": "r²SCAN", "starting_structure": "a measured one from the Crystallography Open Database", "slab": {"atoms": 24, "thickness_A": 13.2, "surface_cell": {"a": 4.23, "b": 7.13, "gamma": 90.0}}}, "values": {"surface_energy_J_per_m2": 1.99, "work_function_eV": 3.8, "tensile_surface_stress_averaged_over_directions_N_per_m": -0.3, "outer_atoms_move_out_from_slab_middle_A": {"U": -0.64}, "moment_within_spheres_of_topmost_atoms_μB": {"U": 1.94, "Fe": 0.94}, "their_moment_within_spheres_in_the_crystal_μB": {"U": 2.0, "Fe": 2.05}}, "ground_state": {"method": "r²SCAN", "program": "dft", "energy_above_hull_meV_per_atom": 0, "magnetic_order": "ferrimagnetic", "kind_of_order_is_decided_in_this_method": false}, "notes_on_the_results": {"notes": ["Those differ slightly, which adds to the error of any difference between the runs, and can by itself fail a check.", "The final run leaves forces of up to 0.22 eV/Å, so the slab isn't fully relaxed.", "The remaining notes are on the crystal's structure and ground state.", "Started from a learned potential's guess instead, DFT relaxes the crystal into another form, with space group Pnma and 15.94 Å³ per atom, which is 3 meV per atom lower.", "The ground state's moments on uranium are the spins alone, without the orbital moments that spin–orbit coupling brings. The real moments on uranium, and their order, may be quite different, and in many such metals they vanish.", "The magnetic order is undecided, since the lowest states are too close to rank with confidence.", "Spin–orbit coupling takes the ground state's density of states at the Fermi level from 0.74 to 0.92 per eV per atom. So large a change may come from a sharp peak, and is then unreliable."]}, "run_times": {"this_property": ["The learned potential PET-OMat, first guess at the structure, which DFT may not use (12 atoms): 14 s on 4 vCPUs (Intel Xeon).", "The learned potential PET-OMat, screening and relaxations of candidate slabs, 3 runs (at most 96 atoms): from 49 s (1 face) to 6.8 min (15 faces) on 16 vCPUs (AMD EPYC), summing to 8.6 min.", "r²SCAN relaxation in a fixed cell (36 atoms, 36 k-points, spin-polarised, cell with vacuum, 8 steps): 31 min on 16 vCPUs (AMD EPYC).", "r²SCAN single point (36 atoms, 78 k-points, spin-polarised, cell with vacuum): 24 min on 16 vCPUs (AMD EPYC).", "r²SCAN single point, 5 runs (spin-polarised): from 43 s (12 atoms, 1,170 k-points) to 2.1 min (24 atoms, 104 k-points, cell with vacuum) on 16 vCPUs (AMD EPYC), summing to 7.0 min.", "r²SCAN relaxation in a fixed cell, 2 runs (24 atoms, 54 k-points, spin-polarised, cell with vacuum, 8 steps): 2.0 to 3.5 min each on 16 vCPUs (AMD EPYC).", "Together these used 20 vCPU-hours.", "These runs were for 3 cuts of its faces together."]}}